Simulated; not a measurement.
{"formula": "La6AuZn", "space_group": "I4/mmm", "property": "plasma frequency and Fermi velocity", "method": {"name": "r²SCAN", "program": "The DFT code and BoltzTraP2 26.3.1", "known_error": "In our tests on 28 metals, its plasma frequencies missed the measured ones by 13% in the median and were mostly too high, most of all in the magnets Fe and FeSn, at 1.7 and 2.6 times the measured."}, "notes": ["BoltzTraP2 interpolated the bands from 676 irreducible k-points. The sums over the Fermi surface are at 300 K, without spin–orbit coupling. The plasma frequency is Drude's, unscreened. All electrons are taken to have one mean free path λ, which isn't calculated. Correlations that make electrons heavier are left out.", "These are the figures of the magnetic order that is given, and can change much with that order.", "The remaining notes are on the crystal's structure and ground state.", "r²SCAN can give a metal moments that are too large, or that the real one lacks, and can choose the wrong order."], "values": {"plasma_frequency_eV": 3.0, "rms_fermi_velocity_1e5_m_per_s": 3.71, "resistivity_times_mean_free_path_1e-16_ohm_m2": 21.8, "lowest_plasma_frequency_eV": 1.01, "highest_plasma_frequency_eV": 3.6, "resistivity_times_mean_free_path_along_best_axis_1e-16_ohm_m2": 15.3, "resistivity_times_mean_free_path_along_worst_axis_1e-16_ohm_m2": 143}, "structure": {"cell": {"a": 5.399, "c": 17.896}, "sites": [["La", "4e", 0, 0, 0.2518], ["La", "8g", 0, 0.5, 0.1017], ["Au", "2a", 0, 0, 0], ["Zn", "2b", 0, 0, 0.5]], "relaxed_in": "r²SCAN", "starting_structure": "a calculated one from the Alexandria database"}, "ground_state": {"method": "r²SCAN", "program": "dft", "energy_above_hull_meV_per_atom": 16, "magnetic_order": "antiferromagnetic"}, "notes_on_the_results": {"notes": ["The plasma frequency is 3.60 eV in the ab plane and 1.01 along c, with a root mean square of 3.00. On their own k-mesh, these sums have 0.82 states per eV and atom at the Fermi level.", "The resistivity times λ is 15.3 × 10⁻¹⁶ Ω m² in the ab plane and 143 along c, with a harmonic mean of 21.8."]}, "run_times": {"this_property": ["r²SCAN single point with band energies, 10 runs (16 atoms, 243 k-points, spin-polarised): from 42 s (bands at 26 k-points) to 2.7 min (bands at 320 k-points) on 16 vCPUs (AMD EPYC), summing to 19 min.", "BoltzTraP2, band interpolation and Boltzmann transport, 5 runs (16 atoms): from 3 s (28 bands, 26 irreducible k-points) to 9 s (26 bands, 676 irreducible k-points) on 4 vCPUs (AMD EPYC), summing to 24 s.", "Together these used 5.0 vCPU-hours."]}}